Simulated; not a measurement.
{"formula": "TlPuGe2Br8", "space_group": "P-1", "property": "refractive index and optical absorption", "method": {"name": "r²SCAN+rVV10 by independent particles, moved to HSE06's gap, without excitons, local fields, phonons or spin–orbit coupling", "program": "dft", "known_error": "We have no test on magnets, and in our tests on 54 other crystals with direct gaps over 1.2 eV, it missed the refractive index measured below the gap by 3% on average."}, "notes": ["Spin–orbit coupling, which is left out, splits a partly filled f shell, and may change the gap and this spectrum markedly.", "The onsets share the error of HSE06's gap. We have no test on such magnets, and in our tests on four magnetic dioxides of actinides HSE06 missed the measured gap by 0.3 eV on average.", "Coordinates of k are in the reciprocal axes of the conventional cell.", "The remaining notes are on the crystal's structure and ground state.", "A partly filled 5f shell has several states in r²SCAN, and a calculation can end in one that is up to 0.1 eV per atom above the lowest, with another gap and another ranking of the magnetic orders.", "r²SCAN puts the filled 5f levels of plutonium too high and the empty ones too low, so the real gap may be much wider than r²SCAN's, as it was by 1.5 to 2 eV in our tests of three dioxides.", "With spin–orbit coupling a gap in r²SCAN+rVV10 is usually too narrow, so it needn't be nearer the real one than the gap without.", "r²SCAN+rVV10 can choose the wrong magnetic order, or give one to a crystal that really has none."], "caution": "Some of these results are doubtful; see the notes after them.", "structure": {"cell": {"a": 6.458, "b": 7.041, "c": 9.073, "alpha": 84.11, "beta": 86.08, "gamma": 88.69}, "sites": [["Tl", "1a", 0, 0, 0], ["Pu", "1b", 0, 0, 0.5], ["Ge", "2i", 0.4789, 0.4815, 0.2484], ["Br", "2i", 0.258, 0.8361, 0.2759], ["Br", "2i", 0.2477, 0.3438, 0.4801], ["Br", "2i", 0.2693, 0.8482, 0.7227], ["Br", "2i", 0.2537, 0.3795, 0.0635]], "relaxed_in": "r²SCAN+rVV10", "starting_structure": "a calculated one from the Alexandria database"}, "values": {"refractive_index_at_long_wavelengths": 2.01, "electronic_permittivity": 4.05, "refractive_index_at_589_nm": 2.08, "refractive_index_at_589_nm_by_polarisation": {"at 41° from a": 2.01, "at 14° from c": 2.09, "at 39° from b": 2.13}, "birefringence_at_long_wavelengths": 0.101, "birefringence_at_589_nm": 0.121, "abbe_number": 21, "onset_of_direct_absorption_at_1_per_μm_eV": 3.29, "onset_above_band_gap_eV": 0.59, "onset_of_direct_absorption_at_10_per_μm_eV": 4.55, "direct_absorption_at_589_nm_per_μm": 0, "efficiency_of_an_ideal_solar_cell_0.5_μm_thick_by_direct_absorption_percent": 2.3}, "ground_state": {"method": "r²SCAN+rVV10", "program": "dft", "energy_above_hull_meV_per_atom": 72, "magnetic_order": "ferromagnetic", "kind_of_order_is_decided_in_this_method": false}, "notes_on_the_results": {"notes": ["Every transition is moved up by 1.71 eV, which makes the least direct gap 2.78 eV, as in HSE06. The band gap in HSE06 is 2.70 eV, and without phonons nothing is absorbed between the two.", "The transition across r²SCAN+rVV10's least direct gap, at a point near k = (0.39, 0.37, 0.12), is forbidden or nearly so: its Kane energy 2|p|²/m is under 0.01 eV. The first transition at that point whose mean Kane energy is 1 eV or more lies 2.83 eV higher.", "Direct absorption that is under 1 per μm, but can still matter in a thick piece, begins at the least direct gap of 2.78 eV.", "Some polarisation reaches 1 per μm at 2.95 eV, but from 3.06 to 3.27 eV none does, and only at 4.02 eV do they all. The first polarisation lies at 21° from a and the last at 26° from a, 45° apart. In between, the strongest absorption falls back to 0.09 per μm, at 3.21 eV.", "Up to 10 eV, the mean ε₂, smoothed by 0.1 eV, has a peak of 5.7 at 6.1 eV.", "Sunlight (AM1.5G) offers 4.0 mA/cm² above the band gap of 2.70 eV, of which a film 500 nm thick on a mirror, with no reflection at its front, absorbs 1.1 by direct transitions. With only the radiative loss of a perfect absorber with that gap, a film's efficiency would be 2.3%. That is as uncertain as the absorption near the edge.", "The shift exceeds the gap that it corrects, so the strength of the absorption near the edge is uncertain. Where that absorption is strong, the index is uncertain too, even at long wavelengths. In a magnet one shift for all transitions is crude, and those within an ion's own shell, which colour many such crystals, are missing. With Tl and Pu, spin–orbit coupling could lower the edge by anything from almost nothing to about 1.2 eV, and no value from this spectrum is corrected for that. If p, d or f levels of Tl and Pu form a band edge, spin–orbit coupling mixes them, which can brighten a weak or forbidden transition, though not one that parity forbids, and can shrink the spread between polarisations. r²SCAN+rVV10 misplaces the f levels of Pu, so the transitions from or to them are unreliable.", "A weaker band lies below the main absorption, and the onset at 1 per μm may be either's.", "The remaining notes are on the crystal's structure and ground state.", "The ground state's moments on plutonium are the spins alone, without the orbital moments that spin–orbit coupling brings. The real moments on plutonium, and their order, may be quite different, or they may vanish.", "The magnetic order is undecided, since the lowest states are too close to rank with confidence."]}, "run_times": {"this_property": ["HSE06 single point with band energies, 2 runs (12 atoms, 18 k-points, bands at 8 k-points, spin-polarised): 9.9 to 15 min each on 16 vCPUs (Intel Xeon).", "PBEsol+U single point, 2 runs (12 atoms, 8 k-points, spin-polarised): 14 to 69 s each on 4 vCPUs (Intel Xeon).", "PBEsol+U search for the lowest filling of the orbitals (12 atoms, 8 k-points, spin-polarised, light settings): 1.9 min on 4 vCPUs (Intel Xeon).", "r²SCAN+rVV10 single point with independent-particle optics, 2 runs (12 atoms, 96 k-points, spin-polarised): 6.0 min (1 k-point for the optics, 33 empty bands) and 27 min (83 empty bands, k·p interpolation between the k-points) on 16 vCPUs (Intel Xeon).", "Together these used 16 vCPU-hours."]}}